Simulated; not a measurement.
{"formula": "CrMn2Rh", "space_group": "P4/mmm", "property": "magnetic ground state among collinear orders", "method": {"name": "r²SCAN", "program": "dft", "known_error": "On metals of V to Ni other than oxides and halides in our tests, it told rightly whether a magnet has a net moment or is an antiferromagnet in 82 of 96, made strong magnets' net moments 14% too large on average, and gave moments to 13 of 22 that have no magnetic order. Its competing phases and elements may have used any of our builds. Put on one zero, their energies agreed within 0.13 meV per atom in nine of ten, but about one magnetic run in fifty ended in another state."}, "notes": ["The moments are spins alone, and a site's is that within a sphere whose radius is about 0.4 of its atom's shortest bond.", "The polarisation is averaged over about 0.1 eV.", "Moments that are too large can reverse the polarisation's sign, as they do in iron.", "r²SCAN puts the magnetic metals Cr, Fe and Co too low in energy beside many of their compounds, so one that has been made can seem unstable, most of all where that element is among its competing phases.", "In our tests r²SCAN made most magnetic metals' net moments too large, a few by over half. A weak moment can be several times too large, and even a large one may not be real.", "r²SCAN's large moments on Mn made several metals' volumes over 5% too large in our tests."], "caution": "Some of these results are doubtful; see the notes after them.", "structure": {"cell": {"a": 4.169, "c": 3.237}, "sites": [["Cr", "1a", 0, 0, 0], ["Mn", "2e", 0, 0.5, 0.5], ["Rh", "1c", 0.5, 0.5, 0]], "relaxed_in": "r²SCAN", "starting_structure": "a calculated one from the Alexandria database"}, "values": {"magnetic_order": "ferrimagnetic", "kind_of_order_is_decided_in_this_method": true, "net_moment_μB_per_formula_unit": 4.68, "magnetisation_T": 0.97, "site_moments_μB": {"Cr": -3.23, "Mn": 3.76, "Rh": 0.63}, "spin_polarisation_at_fermi_level_percent": 37, "list_of_orders": [{"order": "the ground state's order (spins opposed in all of the Cr–Mn pairs at 2.64 Å, none of the Mn–Mn pairs at 2.94 Å and none of the Cr–Cr pairs at 3.25 Å)", "energy_meV_per_magnetic_atom": 0}, {"order": "spins opposed in 3/4 of the Cr–Mn pairs at 2.64 Å, half of the Mn–Mn pairs at 2.94 Å and none of the Cr–Cr pairs at 3.25 Å", "energy_meV_per_magnetic_atom": 248}, {"order": "spins opposed in half of the Cr–Mn pairs at 2.64 Å, all of the Mn–Mn pairs at 2.94 Å and all of the Cr–Cr pairs at 3.25 Å", "energy_meV_per_magnetic_atom": 325}]}, "ground_state": {"method": "r²SCAN", "program": "dft", "energy_above_hull_meV_per_atom": 7}, "notes_on_the_results": {"notes": ["By their coarse meshes of k-points, the list's energies can be several meV off.", "The crystal lies 7 meV per atom above another structure of this formula, one built by analogy with a form of CrMn₂Co, in space group Fm-3m.", "Spins are opposed in all of the Cr–Mn pairs at 2.64 Å and in none of the Mn–Mn pairs at 2.95 Å.", "This is the lowest state found from nine collinear starts. The list's distances and energies, per Cr or Mn atom, are from rougher runs with fewer k-points, on the structure relaxed from parallel spins. Some spins of a parallel start turned over by themselves, so there is no relaxed parallel state to compare with. The list leaves out further states, from +337 up."]}}